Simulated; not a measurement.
{"formula": "Nb3Te2", "space_group": "P2_1/m", "property": "optical response and colour of a metal", "method": {"name": "r²SCAN", "program": "dft", "known_error": "In our tests on 21 metals, its reflectance near 633 nm missed the measured one by 4 percentage points in the median, but by 19 to 28 in copper, TiN and AuAl₂, and in an earlier test by 38 in VN."}, "notes": ["The spectrum is that of independent particles, without local fields or spin–orbit coupling. The free electrons' damping isn't calculated, but taken as 0.1 eV. The transitions between bands are smeared by 0.1 eV, and their lifetimes, which would smooth peaks and dips, are left out.", "A reflectance is a flat surface's at normal incidence, and the colour is that of its mirror reflection in daylight. They and ε are means over polarisations. The film is free-standing and has that mean ε, and the sunlight is AM1.5G. The sphere is far smaller than the wavelength, and a value for a range is a mean over photon energy. The dip is the lowest clear local minimum from 390 to 750 nm, and its place is only rough.", "The lowest plasmon is taken as the first energy at which ε₁ rises through zero with an ε₂ under 2, or under 5 if that zero is sharp. The strongest peak of energy loss can lie far higher. Over 8 eV ε₁ often grazes zero, so the plasmon can be many eV wide, and another zero could have counted. Its energy hasn't been tested against measurement."], "caution": "The crystal's structure or ground state is in some doubt; see the notes after the results.", "structure": {"cell": {"a": 7.178, "b": 3.621, "c": 8.726, "beta": 95.02}, "sites": [["Nb", "2e", 0.0149, 0.25, 0.3756], ["Nb", "2e", 0.0194, 0.25, 0.8761], ["Nb", "2e", 0.6742, 0.25, 0.0997], ["Te", "2e", 0.293, 0.25, 0.6328], ["Te", "2e", 0.2945, 0.25, 0.1565]], "relaxed_in": "r²SCAN", "starting_structure": "a calculated one from the Open Quantum Materials Database"}, "values": {"unscreened_plasma_energy_of_free_electrons_eV": 2.63, "least_unscreened_plasma_energy_over_polarisations_eV": 1.99, "polarisation_of_plasmon_and_onset": "in the direction in which the crystal conducts best", "lowest_plasmon_eV": 19.56, "interband_onset_eV": null, "reflectance_percent": {"450 nm": 47, "550 nm": 49, "633 nm": 50, "650 nm": 50}, "permittivity_at_633_nm": {"ε1": 6.9, "ε2": 20}, "dip_in_reflectance": {"wavelength_nm": 410, "reflectance_percent": 45}, "interband_ε2": {"0.5 eV": 41, "0.75 eV": 33, "1 eV": 33, "1.25 eV": 26, "1.5 eV": 21, "2 eV": 20, "3 eV": 15, "5 eV": 9.0}, "colour_CIELAB": {"L*": 76, "a*": 0, "b*": 2, "C*": 2}, "sunlight_absorbed_by_an_opaque_piece_percent": 48, "daylight_through_a_10_nm_film_percent": 23, "width_of_hyperbolic_range_eV": 0.0, "absorption_of_a_small_sphere_in_water_um2_per_um3": {"400 to 700 nm": 13, "700 to 1350 nm": 5.1}, "mean_interband_ε2_from_800_to_2500_nm": 30}, "ground_state": {"method": "r²SCAN", "program": "dft", "energy_above_hull_meV_per_atom": 80, "magnetic_order": "none"}, "notes_on_the_results": {"notes": ["The free electrons' plasma energy is 2.63 eV (3.2 along b, 2.6 at 41° from c and 2.0 at 36° from a). The plasmon is given for light polarised in the direction in which the crystal conducts best. That polarisation's ε₁ first rises through zero at 0.60 eV, but with an ε₂ of 44 that is too damped to count as a plasmon. The lowest zero that is sharp, or has little loss, is the plasmon at 19.56 eV.", "For light polarised in the direction in which the crystal conducts best, the ε₂ of the transitions between bands is already over 1 at 0.3 eV, the lowest energy that is looked at, so no onset is given. A clear window, in which it stays under 1 just above the plasmon, is looked for only where the plasmon lies under 5 eV.", "At 633 nm, depending on the polarisation, the reflectance runs from 46 to 52%, a contrast of 6 points.", "The absorption of a small sphere of it in water has no strong, clear peak between 0.5 and 5 eV, but rises to 53 μm² per μm³ by 5 eV. The sphere's plasmon needs ε₁ near −3.5 and a small ε₂.", "From 3.34 eV to 6.51 eV, ε₁ is negative for one polarisation and positive for another, and that is the widest of several such stretches. But to count as hyperbolic it has to be larger in size than ε₂ in both, and no such range is 0.05 eV wide. Within that stretch it comes nearest at 5.84 eV, where ε is −2.0 + 8.7i at 17° from c and 1.6 + 8.6i at 12° from a.", "The remaining notes are on the crystal's structure and ground state.", "Another structure of this formula, one from OQMD in space group I4/mmm, lies 77 meV per atom below the crystal."]}, "run_times": {"this_property": ["r²SCAN single point with independent-particle optics (10 atoms, 270 k-points, 166 bands, k·p interpolation between the k-points): 80 s on 16 vCPUs (AMD EPYC)."]}}